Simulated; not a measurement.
{"material": "amorphous Zr₀.₆Hf₀.₄O₂ on 4H-SiC", "family": "amorphous insulators on GaN and silicon carbide", "design": {"channel": "4H-SiC", "host": "Zr", "guest": "Hf", "share": 0.4, "nitrogen": 0}, "what": "one cell of amorphous Zr₀.₆Hf₀.₄O₂", "formula": "Hf13Zr20O66", "method": "Quenched from the melt with the learned potential PET-MAD, which also gave the vibrations, and relaxed with its cell in r²SCAN (our DFT code). The gap with vibrations is from one snapshot, so its difference from the gap at rest is noisy. A gap is at Γ. It passes over one filled level for every 20 anions, and up to as many empty ones that are spread over fewer than ten atoms. The optical permittivity is from r²SCAN in VASP.", "check_against_measurements": {"summary": "Barriers for holes were compared with 18 photoemission values from three groups, mostly of simple oxides on GaN. A change of insulator within one group's values was 0.63 eV off, against 1.03 eV for predicting no change, but among the metal oxides alone it was hardly better than predicting no change. Barriers for electrons failed the same check (1.6 eV off, no better than no change), and oxynitrides, the interface's own dipole and the other properties are unchecked.", "properties": {"barrier for holes": {"bar": "missed, with an error in a change of 0.63 eV, where 0.5 was allowed and predicting no change gives 1.03", "least_change_taken_as_resolved": "0.65 eV"}}, "failed": {"barrier for electrons": "an error in a change of 1.63 eV, against a bar of 0.50 and 1.60 for predicting no change"}}, "known_limit": "Against 12 measured cases on GaN and SiC, ten of this method's conduction edges were within about 0.8 eV, as often high as low. MgO's was about 3 eV too low, and that of an oxide of Al and Ti 1.5 eV too high. So a change in the barrier for electrons between insulators was no better than predicting none.", "caveats": ["By our own rule, a cell is partly crystallised if its cations' strongest Bragg peak is over half a perfect crystal's. Glassy ones have 0.15 to 0.4 of it, and some lie between.", "The hybrid's gaps of these glasses can miss those of real films by about 2 eV either way. Silica's is 9.9 eV against a measured 8.9 (Afanas'ev and Stesmans, 2000), and MgO's barriers on GaN are 2.3 eV for holes and 0.1 for electrons, against a measured 1.2 and 2.8 (Supardan and colleagues, 2019)."], "quench_ps": 13.8, "partly_crystallised": false, "density_g_cm3": 6.91, "optical_permittivity_zz": 4.49, "gap_ev": {"r2scan": 4.264, "hse06": 5.354, "dielectric_dependent_pbe0": 5.862, "dielectric_dependent_pbe0_with_vibrations": 5.554}, "cations": {"Hf": {"anions_around": 6.077, "median_bond_angstrom": 2.095}, "Zr": {"anions_around": 6.9, "median_bond_angstrom": 2.148}}, "largest_force_left_ev_angstrom": 0.017, "structure_from_learned_potential": {"lattice_angstrom": [[10.819, 0.0, 0.0], [0.0, 10.819, 0.0], [0.0, 0.0, 10.819]], "sites_fractional": [["O", 0.1772, 0.4454, 0.7803], ["Hf", 0.0794, 0.2851, 0.1594], ["Zr", 0.7322, 0.9756, 0.9208], ["Hf", 0.4798, 0.3282, 0.572], ["O", 0.0997, 0.9467, 0.7308], ["O", 0.4214, 0.457, 0.8904], ["O", 0.6326, 0.9151, 0.5658], ["Hf", 0.3049, 0.6249, 0.0961], ["Hf", 0.1013, 0.6009, 0.7258], ["Zr", 0.4215, 0.8591, 0.285], ["O", 0.884, 0.8173, 0.5685], ["O", 0.9992, 0.3846, 0.3179], ["Zr", 0.3504, 0.1477, 0.1025], ["Zr", 0.5141, 0.6039, 0.8081], ["O", 0.5327, 0.9806, 0.942], ["O", 0.7384, 0.6622, 0.4989], ["O", 0.2913, 0.0778, 0.9278], ["O", 0.4809, 0.2612, 0.1913], ["Zr", 0.0969, 0.5419, 0.3891], ["O", 0.7502, 0.8869, 0.0978], ["Zr", 0.7101, 0.782, 0.6674], ["Hf", 0.2921, 0.3185, 0.8615], ["O", 0.9321, 0.1423, 0.7608], ["O", 0.2466, 0.2317, 0.2526], ["O", 0.4603, 0.2284, 0.9563], ["O", 0.2375, 0.7064, 0.6643], ["O", 0.8415, 0.0901, 0.5167], ["O", 0.5834, 0.1922, 0.4592], ["O", 0.375, 0.9291, 0.7651], ["Zr", 0.3442, 0.3969, 0.2969], ["O", 0.6186, 0.5683, 0.9741], ["O", 0.0997, 0.9709, 0.489], ["Zr", 0.8869, 0.028, 0.1621], ["O", 0.6377, 0.339, 0.6554], ["O", 0.9187, 0.4101, 0.8013], ["O", 0.1698, 0.8718, 0.962], ["O", 0.311, 0.8199, 0.4603], ["Zr", 0.4732, 0.0907, 0.8034], ["O", 0.7049, 0.3676, 0.9035], ["O", 0.663, 0.7849, 0.8861], ["O", 0.1936, 0.4808, 0.2207], ["O", 0.3982, 0.2467, 0.7205], ["Zr", 0.9405, 0.9863, 0.6338], ["O", 0.3737, 0.9661, 0.1207], ["O", 0.1424, 0.6295, 0.0156], ["O", 0.3252, 0.2934, 0.4602], ["Hf", 0.0149, 0.7625, 0.0091], ["O", 0.5108, 0.7277, 0.666], ["O", 0.8069, 0.9213, 0.7531], ["Hf", 0.3616, 0.8831, 0.9528], ["O", 0.7201, 0.6527, 0.2463], ["O", 0.7866, 0.1126, 0.0362], ["Zr", 0.7684, 0.2675, 0.7547], ["O", 0.4842, 0.7547, 0.1323], ["O", 0.9387, 0.9333, 0.9593], ["O", 0.0653, 0.7266, 0.4336], ["O", 0.7035, 0.5959, 0.7451], ["O", 0.0087, 0.1461, 0.2882], ["O", 0.2829, 0.5383, 0.4295], ["Hf", 0.679, 0.0243, 0.4318], ["O", 0.9494, 0.3874, 0.0762], ["O", 0.3214, 0.0662, 0.562], ["O", 0.3807, 0.6976, 0.9252], ["O", 0.2313, 0.2962, 0.0349], ["O", 0.6563, 0.1145, 0.7887], ["Zr", 0.8095, 0.5358, 0.8832], ["Zr", 0.2491, 0.9117, 0.6206], ["Zr", 0.5506, 0.3884, 0.0221], ["Zr", 0.215, 0.1381, 0.4296], ["O", 0.9512, 0.6141, 0.2853], ["Hf", 0.1415, 0.8615, 0.3288], ["O", 0.8715, 0.3164, 0.5952], ["O", 0.0531, 0.5048, 0.5755], ["Hf", 0.6368, 0.5709, 0.3833], ["O", 0.5193, 0.4216, 0.3932], ["Hf", 0.661, 0.7308, 0.0721], ["O", 0.7659, 0.4082, 0.3693], ["Hf", 0.3822, 0.6571, 0.5395], ["O", 0.4281, 0.4918, 0.1472], ["O", 0.2558, 0.7469, 0.227], ["Zr", 0.0405, 0.3152, 0.6873], ["O", 0.2673, 0.9969, 0.3107], ["O", 0.7692, 0.1608, 0.2932], ["O", 0.1498, 0.2092, 0.7961], ["O", 0.8138, 0.9202, 0.3335], ["O", 0.4425, 0.5037, 0.6383], ["O", 0.496, 0.6891, 0.3899], ["Zr", 0.9018, 0.2495, 0.4241], ["O", 0.0117, 0.8584, 0.1928], ["O", 0.8502, 0.634, 0.0462], ["O", 0.9672, 0.6709, 0.8341], ["Zr", 0.8688, 0.7556, 0.3894], ["Zr", 0.8555, 0.4841, 0.1952], ["Hf", 0.6326, 0.2836, 0.3004], ["O", 0.681, 0.405, 0.1574], ["O", 0.0748, 0.2294, 0.5206], ["O", 0.047, 0.1256, 0.0632], ["O", 0.5523, 0.975, 0.3087], ["Zr", 0.0906, 0.0482, 0.8975]]}, "structure_after_r2scan": {"lattice_angstrom": [[10.869, -0.057, 0.221], [-0.057, 10.863, 0.101], [0.221, 0.101, 10.59]], "sites_fractional": [["O", 0.2056, 0.4223, 0.7825], ["Hf", 0.0736, 0.2824, 0.1604], ["Zr", 0.7144, 0.982, 0.9169], ["Hf", 0.4762, 0.3318, 0.5766], ["O", 0.0848, 0.9505, 0.7327], ["O", 0.4371, 0.4398, 0.8766], ["O", 0.6131, 0.9413, 0.5961], ["Hf", 0.2983, 0.6135, 0.0856], ["Hf", 0.1129, 0.5811, 0.7758], ["Zr", 0.4314, 0.8454, 0.2776], ["O", 0.8816, 0.8478, 0.5636], ["O", 0.006, 0.3867, 0.3277], ["Zr", 0.3472, 0.1389, 0.1234], ["Zr", 0.519, 0.6008, 0.807], ["O", 0.5251, 0.9602, 0.8792], ["O", 0.7415, 0.6876, 0.5009], ["O", 0.2778, 0.0731, 0.9555], ["O", 0.4705, 0.2578, 0.2141], ["Zr", 0.095, 0.5448, 0.4046], ["O", 0.7329, 0.8872, 0.1003], ["Zr", 0.7166, 0.7909, 0.6758], ["Hf", 0.3092, 0.2867, 0.8667], ["O", 0.9321, 0.1627, 0.7665], ["O", 0.2335, 0.2429, 0.2665], ["O", 0.4589, 0.2254, 0.9795], ["O", 0.2309, 0.7021, 0.6703], ["O", 0.814, 0.1148, 0.5391], ["O", 0.5665, 0.1863, 0.4709], ["O", 0.3413, 0.9244, 0.7584], ["Zr", 0.341, 0.4018, 0.299], ["O", 0.6249, 0.5642, 0.97], ["O", 0.1028, 0.9705, 0.4805], ["Zr", 0.8712, 0.0303, 0.158], ["O", 0.6442, 0.3584, 0.6294], ["O", 0.9638, 0.4492, 0.808], ["O", 0.1644, 0.869, 0.964], ["O", 0.3054, 0.8159, 0.4441], ["Zr", 0.4898, 0.0414, 0.7068], ["O", 0.7218, 0.3714, 0.8861], ["O", 0.6802, 0.7821, 0.8841], ["O", 0.1964, 0.4972, 0.2187], ["O", 0.4188, 0.2169, 0.718], ["Zr", 0.9428, 0.0149, 0.6308], ["O", 0.4158, 0.9637, 0.1112], ["O", 0.1488, 0.6194, 0.971], ["O", 0.3178, 0.2958, 0.475], ["Hf", 0.0092, 0.7674, 0.0013], ["O", 0.5151, 0.7306, 0.667], ["O", 0.8092, 0.9394, 0.7547], ["Hf", 0.3595, 0.8894, 0.9476], ["O", 0.7079, 0.6305, 0.2472], ["O", 0.7666, 0.1129, 0.037], ["Zr", 0.76, 0.2669, 0.7339], ["O", 0.4938, 0.7337, 0.14], ["O", 0.9336, 0.9325, 0.9712], ["O", 0.0707, 0.7333, 0.4317], ["O", 0.7131, 0.6024, 0.7364], ["O", 0.9899, 0.15, 0.2883], ["O", 0.2866, 0.5441, 0.4267], ["Hf", 0.6739, 0.0302, 0.4346], ["O", 0.9529, 0.3925, 0.0825], ["O", 0.3296, 0.0443, 0.555], ["O", 0.3896, 0.6995, 0.9238], ["O", 0.227, 0.2884, 0.0402], ["O", 0.6512, 0.1228, 0.7767], ["Zr", 0.8167, 0.5443, 0.8765], ["Zr", 0.2252, 0.8937, 0.6172], ["Zr", 0.5571, 0.379, 0.0173], ["Zr", 0.2195, 0.1369, 0.4375], ["O", 0.9363, 0.6074, 0.3119], ["Hf", 0.1496, 0.8648, 0.3152], ["O", 0.8885, 0.3396, 0.5984], ["O", 0.0808, 0.4998, 0.5879], ["Hf", 0.6423, 0.5708, 0.409], ["O", 0.5161, 0.4254, 0.3926], ["Hf", 0.6664, 0.721, 0.0752], ["O", 0.7616, 0.4073, 0.3749], ["Hf", 0.3778, 0.6577, 0.5433], ["O", 0.4235, 0.4827, 0.1332], ["O", 0.2567, 0.7576, 0.1973], ["Zr", 0.0541, 0.3166, 0.6935], ["O", 0.2644, 0.013, 0.2849], ["O", 0.7568, 0.1628, 0.3019], ["O", 0.1635, 0.1935, 0.7887], ["O", 0.8059, 0.9319, 0.3347], ["O", 0.4464, 0.5096, 0.634], ["O", 0.5035, 0.6891, 0.3978], ["Zr", 0.8966, 0.2562, 0.4273], ["O", 0.0001, 0.8491, 0.207], ["O", 0.8541, 0.6326, 0.0507], ["O", 0.9643, 0.6902, 0.8327], ["Zr", 0.8814, 0.7727, 0.3897], ["Zr", 0.8528, 0.4858, 0.2023], ["Hf", 0.6248, 0.2876, 0.3051], ["O", 0.6883, 0.3883, 0.1506], ["O", 0.0636, 0.2005, 0.5328], ["O", 0.0273, 0.1293, 0.061], ["O", 0.546, 0.9666, 0.3284], ["Zr", 0.0939, 0.0474, 0.9034]]}, "run_times": ["r²SCAN and HSE06 on the channel's crystal in our DFT code (8 atoms): 8 s on 16 vCPUs (Intel Xeon).", "melt, quench and vibrations of the glass with PET-MAD, 6 runs (99 atoms): 1,718 to 1,877 s each on 4 vCPUs (AMD EPYC).", "r²SCAN relaxation of the glass in our DFT code, 6 runs (99 atoms): 141 to 843 s each on 16 vCPUs (AMD EPYC, Intel Xeon).", "levels of the glass in our DFT code, once with HSE06 and twice with dielectric-dependent PBE0, 6 runs (99 atoms): 269 to 452 s each on 16 vCPUs (AMD EPYC).", "melt and quench of the insulator on the channel with PET-MAD, 10 runs (270 atoms): 1,110 to 1,715 s each on 16 vCPUs (AMD EPYC).", "r²SCAN relaxation of the stack in our DFT code, 10 runs (366 atoms): 184 to 446 s each on 16 vCPUs (AMD EPYC)."]}